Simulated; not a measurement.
{"formula": "BaHfV2O8", "space_group": "P-3m1", "property": "surface energy and band edges", "of": {"face": "(1 0 -1 2)", "termination": "O, with O at 0.89 Å beneath it as cut"}, "method": {"name": "r²SCAN on a slab, with HSE06 for the band edges that are marked so", "program": "dft", "known_error": "In our tests on ten faces, ionisation energies were on average 0.4 eV off in HSE06 and 0.8 in r²SCAN, and up to 1.1 and 1.7 too low (MgO), and seven faces' affinities 0.3 and 0.4 eV off on average, and up to 0.9 and 1.2; the surface energy is untested."}, "notes": ["The band edges are the crystal's own, and leave out the face's states in the gap.", "The cut isn't flat, but goes round some atoms.", "The cut breaks 11.7 Ba–O (2.84 to 3.25 Å) and 2.9 Hf–O (2.06 Å) bonds per nm², for the two new faces together.", "The slab is bare and stoichiometric. A learned potential (PET-OMat) chose its cut and starting positions, from which r²SCAN relaxed it, with its middle held. A reconstruction may have been missed.", "The values leave out spin–orbit coupling.", "The remaining notes are on the crystal's structure and ground state.", "In our tests on thirteen oxides of pentavalent V, the gap in r²SCAN was from 13% narrower than the measured one to 30% wider, and more often wider."], "structure": {"cell": {"a": 5.615, "c": 7.291}, "sites": [["Ba", "1a", 0, 0, 0], ["Hf", "1b", 0, 0, 0.5], ["V", "2d", "1/3", "2/3", 0.2482], ["O", "2d", "1/3", "2/3", 0.0231], ["O", "6i", 0.1644, 0.8356, 0.3215]], "relaxed_in": "r²SCAN", "starting_structure": "a calculated one, made by putting other elements into a structure from the Materials Project or the Crystallography Open Database and relaxing it with the learned potential PET-OMat", "slab": {"atoms": 72, "thickness_A": 17.5, "surface_cell": {"a": 5.62, "b": 12.16, "gamma": 90.0}}}, "values": {"surface_energy_J_per_m2": 0.56, "ionisation_energy_eV": 7.69, "electron_affinity_eV": 4.15, "ionisation_energy_hse06_eV": 8.42, "electron_affinity_hse06_eV": 3.74, "gap_at_face_eV": 2.93, "filled_surface_states_above_valence_top_eV": 0.48, "empty_surface_states_below_conduction_bottom_eV": 0.13, "tensile_surface_stress_averaged_over_directions_N_per_m": 1.0, "outer_atoms_move_out_from_slab_middle_A": {"O": -0.67}}, "ground_state": {"method": "r²SCAN", "program": "dft", "energy_above_hull_meV_per_atom": 0, "magnetic_order": "none"}, "run_times": {"this_property": ["The learned potential PET-OMat, first guess at the structure, which DFT may not use (12 atoms): 12 s on 4 vCPUs (AMD EPYC).", "The learned potential PET-OMat, screening and relaxations of candidate slabs, 3 runs (at most 128 atoms): from 3.0 min (1 face) to 23 min (12 faces) on 16 vCPUs (AMD EPYC), summing to 33 min.", "r²SCAN relaxation in a fixed cell, 6 runs (cell with vacuum): from 26 s (48 atoms, 6 k-points, 6 steps) to 2.6 min (120 atoms, 4 k-points, 11 steps) on 16 vCPUs (AMD EPYC), summing to 5.9 min.", "r²SCAN single point, 7 runs (cell with vacuum): from 15 s (48 atoms, 6 k-points) to 69 s (120 atoms, 6 k-points) on 16 vCPUs (AMD EPYC), summing to 4.0 min.", "r²SCAN single point, 4 runs: from 15 s (12 atoms, 72 k-points) to 32 s (48 atoms, 3 k-points, cell with vacuum) on 4 vCPUs (AMD EPYC), summing to 93 s.", "r²SCAN single point with band energies, 3 runs (cell with vacuum): from 73 s (72 atoms, 8 k-points, bands at 18 k-points) to 2.4 min (120 atoms, 6 k-points, bands at 14 k-points) on 16 vCPUs (AMD EPYC), summing to 4.9 min.", "r²SCAN single point with band energies (12 atoms, 36 k-points, bands at 1 k-point): 6 s on 4 vCPUs (AMD EPYC).", "HSE06 single point with band energies (12 atoms, 36 k-points, bands at 1 k-point): 12 s on 16 vCPUs (AMD EPYC).", "HSE06 single point, 2 runs (48 atoms, cell with vacuum): 57 s (3 k-points) and 86 s (6 k-points) on 16 vCPUs (AMD EPYC).", "Together these used 14 vCPU-hours.", "These runs were for 3 cuts of its faces together."]}}